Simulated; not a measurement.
{"title": "B(CH₃)₃(g) → B(CH₃)₂* + CH₃*, at an atom of a step's edge and the lower terrace's nearest (bare Si and bare C) on otherwise H-covered 4H-SiC(000-1) with bilayer steps", "sort": "dissociative adsorption", "process": "epitaxy on 4H-SiC from the vapour, or its doping, pretreatment or contamination", "equation": "B(CH₃)₃(g) → B(CH₃)₂* + CH₃*", "surface": "H-covered 4H-SiC(000-1) with bilayer steps: the face that ends in C, with a strip of the top bilayer, four zigzag chains wide, that runs along ⟨11-20⟩ and repeats every eight. The slab is two atomic layers thinner between the strips. The site is at the edge that ends in atoms with one dangling bond each. At the other edge, a top atom of Si is bonded to the lower terrace, and one of C bears two H. The terraces are far narrower than an off-axis wafer's, and only one of the polytype's two sorts of bilayer is on top. Each dangling bond bears H, except at the reacting site. The site is an atom of a step's edge and the lower terrace's nearest (Si and C), which are bare. What it costs to uncover a site isn't counted. In the equation, * marks a group on the surface.", "molecules": ["trimethylborane"], "series": [{"series": "dissociative adsorption, as the reaction changes (crystal: 4H-SiC; face: (000-1) with bilayer steps; cover of the other sites: H; at an atom of a step's edge and the lower terrace's nearest (bare Si and bare C))", "what_changes": "the reaction", "here": "B(CH₃)₃(g) → B(CH₃)₂* + CH₃*"}, {"series": "dissociative adsorption, as the face changes (reaction: B(CH₃)₃(g) → B(CH₃)₂* + CH₃*; crystal: 4H-SiC; cover of the other sites: H; site: an atom of a step's edge and the lower terrace's nearest)", "what_changes": "the face", "here": "(000-1) with bilayer steps, at an atom of a step's edge and the lower terrace's nearest (bare Si and bare C)"}, {"series": "dissociative adsorption, as the site changes (reaction: B(CH₃)₃(g) → B(CH₃)₂* + CH₃*; crystal: 4H-SiC; face: (000-1) with bilayer steps; cover of the other sites: H)", "what_changes": "the site", "here": "at an atom of a step's edge and the lower terrace's nearest (bare Si and bare C)"}], "method": {"slab": "The slab has 6 atomic layers, and was built at the bulk's r²SCAN+rVV10 lattice constants. Its lowest two layers are held, as is the underside's ending of H. The top's reconstruction and cover were chosen, and weren't tested against others. For this record DFT relaxed all but the 96 held atoms of the slab's 230 (Si₈₀C₈₀H₇₀), in a periodic cell of 12.30 by 21.30 Å at 90° (2.62 nm²) that is 22.5 Å high.", "dft": "Plane-wave PAW DFT in our DFT code, with a cutoff of 510 eV (around which the plane waves fade out), the single k-point (0.25, 0.25), Gaussian smearing of 0.02 eV and a dipole correction. Each gas is one molecule in a box, at the same cutoff. Structures were converged on r²SCAN+rVV10's own forces, to 0.03 eV/Å unless a doubt says otherwise, by our optimiser, in which a learned potential only chooses the next point. Each energy is then a single point with a search for lower electronic states, magnetic ones included. The values in HSE06-D3(BJ), rev-vdW-DF2 and RPBE are such single points on r²SCAN+rVV10's structures, and not those methods' own minima or saddles. RPBE has no dispersion term, so can put a state that dispersion binds, as it does a large adsorbed molecule, far too high. The values on a finer k-mesh are single points on the same structures. VASP 6.6.1 repeated r²SCAN+rVV10's single points, with its own PAW datasets and a cutoff of 600 eV.", "search": "Paths were searched with the potential PET-MAD (PET-MAD-S 1.6, learned from r²SCAN without spin), with D3(BJ) added. From 2 choices of reacting atoms it relaxed 240 poses with the bonds half made, tried to climb from 4 of them to saddles, and drove the bonds from 78 other starts, and found 0 paths. The choices were of these sorts: B(CH₃)₂ goes to the Si atom and CH₃ to the C atom; B(CH₃)₂ goes to the C atom and CH₃ to the Si atom. DFT puts this surface lowest with opposed spins on its two bare atoms, but the potential knows no spin and searched on the closed shell's structure, so a radical's route could have been missed. A path, or another reaction altogether, may exist."}, "known_errors": ["This sort of step missed our check against measurements. Against 3 measured activation energies of hydrides' and HCl's sticking on Si(001) and Ge(001), with zero-point terms added and the lowest of our mechanisms for each, r²SCAN+rVV10 was off by 0.33 eV on average (98% of their mean size), and too low in each. On the same structures the error was 0.26 eV (77%) in HSE06-D3(BJ), 0.21 eV (62%) in rev-vdW-DF2, 0.19 eV (57%) in RPBE. An apparent activation energy of sticking is only a rough measure of the saddle's energy from the gas.", "In 94 random steps of this kind, a second search with two to four times the tries found a path more than 0.1 eV lower, or one with no barrier, in 6, where barriers averaged 1.0 eV. Six slower ones hadn't ended, and neither search can find a mechanism that wasn't among its routes.", "On our structures, mostly of non-metals, VASP's single points repeated 133 of r²SCAN+rVV10's barriers to 0.008 eV on average (1% of their mean size), and 159 reaction energies to 0.012 eV (1%). A finer k-mesh moved such values by under 0.01 eV on average (under 1%), and by 0.17 eV at most.", "Energies are electronic ones, extrapolated to no smearing, with no zero-point, thermal or entropy terms and no spin–orbit coupling. They hold for this slab and coverage, and the slab's size wasn't varied for this case."], "reacting_bonds": {"where_the_product's_search_began": "B(CH₃)₂ goes to the C atom and CH₃ to the Si atom", "bonds_to_form": ["B231–C42", "C232–Si19"], "bonds_to_break": ["B231–C232"]}, "outcome": "No path for this step was found, so the barrier is unknown. One search ended thus: “The search with the potential found no path.” The product is the lowest that a separate search with the potential found, relaxed by DFT.", "values": [{"quantity": "barrier", "definition": "No path was found.", "eV": null}, {"quantity": "reaction energy", "definition": "The energy of the surface after the step less that of the reactants apart. It's negative where the step releases energy.", "eV": {"r²SCAN+rVV10": -1.91, "HSE06-D3(BJ)": -2.27, "rev-vdW-DF2": -1.85, "RPBE": -0.34, "r²SCAN+rVV10 on a finer k-mesh": -1.91, "r²SCAN+rVV10 in VASP": -1.92}, "agreement": "The slab's 3 methods with dispersion agree on the sign, and span 0.42 eV, or 22% of r²SCAN+rVV10's value. RPBE, without dispersion, has the same sign as r²SCAN+rVV10."}], "states": {"about": "All of these are r²SCAN+rVV10's, unless a key names another method. An atom's number is its place in the cell, and a bonded neighbour is any atom within about 1.3 times the sum of the covalent radii, which at a saddle can be a mere contact. Energies count from the surface before the step, with any arriving gas far away. Stiff vibrations are the harmonic ones above 1300 cm⁻¹, of the atoms around the reacting bonds alone. Atoms' moments are Hirshfeld's. A slab's gap and edges are those of the whole thin slab at its k-points, surface states and underside included, so they aren't the material's own. Those points omit Γ, so they can overstate even the slab's gap, and serve only to compare states. Where a molecule has no bound empty level, its LUMO is a state of its box. The dipole is the whole cell's, and is positive where its positive end is on top.", "in_order": [{"state": "the surface before the step", "is": "a minimum", "bonded_neighbours_Å": {"Si19": "C2 1.87, C47 1.87, C3 1.87", "C42": "Si75 1.83, Si74 1.84, Si70 1.84"}, "bader_charges_e": {"Si19": 2.2, "C42": -2.34}, "moments_muB": {"cell": 0.0, "C42": -0.54, "Si19": 0.52}, "gap_eV": {"r²SCAN+rVV10": 0.94, "HSE06-D3(BJ)": 1.42}, "band_edges_from_the_vacuum_eV": {"r²SCAN+rVV10": {"highest_filled": -3.8, "lowest_empty": -2.86}, "HSE06-D3(BJ)": {"highest_filled": -4.03, "lowest_empty": -2.61}}, "dipole_e_Å": 2.48}, {"state": "the arriving gas", "is": "a molecule of BC₃H₉", "lengths_Å": {"B231–C232": 1.57}, "stiff_vibrations_per_cm": [1317, 1442, 1470, 2993, 3061, 3101], "bonded_neighbours_Å": {"B231": "C240 1.57, C236 1.57, C232 1.57", "C232": "H234 1.09, H235 1.09, H233 1.10, B231 1.57"}, "bader_charges_e": {"B231": 2.08, "C232": -0.67}, "homo_lumo_gap_eV": {"r²SCAN+rVV10": 6.68, "HSE06-D3(BJ)": 7.56}}, {"state": "the surface after the step", "is": "a minimum", "energy_eV": -1.91, "lengths_Å": {"B231–C42": 1.62, "C232–Si19": 1.87, "B231–C232": 3.03}, "stiff_vibrations_per_cm": [1457, 1473, 3020, 3129, 3191], "bonded_neighbours_Å": {"Si19": "C2 1.86, C3 1.87, C232 1.87, C47 1.92", "C42": "B231 1.62, Si70 1.92, Si74 1.93, Si75 1.93", "B231": "C240 1.61, C236 1.61, C42 1.62", "C232": "H235 1.08, H234 1.08, H233 1.10, Si19 1.87"}, "bader_charges_e": {"Si19": 2.9, "C42": -2.77, "B231": 1.97, "C232": -0.71, "sum over the atoms from the gas": -0.11}, "gap_eV": {"r²SCAN+rVV10": 3.13, "HSE06-D3(BJ)": 3.76}, "band_edges_from_the_vacuum_eV": {"r²SCAN+rVV10": {"highest_filled": -4.55, "lowest_empty": -1.42}, "HSE06-D3(BJ)": {"highest_filled": -4.95, "lowest_empty": -1.19}}, "dipole_e_Å": 2.47}]}, "structures": {"about": "Positions in Å of the reacting groups and the atoms that hold them, with the vacuum along +z. The slab is periodic in its plane, so two bonded atoms may be printed a cell apart. The minima and saddles are r²SCAN+rVV10's.", "the surface before the step": "C2 4.60 9.72 13.12; C3 7.68 9.70 13.12; Si19 6.13 8.87 12.48; C42 4.62 6.23 10.47; C47 6.15 8.89 10.61; Si70 4.61 4.44 10.02; Si74 3.07 7.11 10.01; Si75 6.16 7.11 10.01", "the surface after the step": "C2 4.60 9.84 13.12; C3 7.72 9.83 13.11; Si19 6.16 8.95 12.60; C42 4.59 6.15 10.80; C47 6.14 8.85 10.69; Si70 4.62 4.41 10.00; Si74 3.08 7.08 10.05; Si75 6.13 7.06 10.07; B231 4.51 5.56 12.31; C232 6.19 7.55 13.84; H233 6.40 8.10 14.77; H234 6.97 6.81 13.74; H235 5.23 7.07 13.99; C236 5.66 4.79 13.13; H237 5.59 5.06 14.18; H238 5.39 3.73 13.12; H239 6.70 4.87 12.82; C240 3.23 5.33 13.26; H241 2.23 5.62 12.95; H242 3.19 4.27 13.53; H243 3.42 5.85 14.21"}, "run_times": ["relaxations with the learned potential PET-MAD and D3(BJ) (230 atoms): 41 s on 8 vCPUs (Intel Xeon).", "r²SCAN+rVV10 relaxation in our DFT code, with the learned potential PET-MAD choosing the steps, 4 runs (230 to 243 atoms): 83 to 356 s each on 16 vCPUs (AMD EPYC, Intel Xeon).", "r²SCAN+rVV10 single point in our DFT code, with a search for lower electronic states, 4 runs (230 to 243 atoms): 181 to 312 s each on 16 vCPUs (AMD EPYC).", "search for the step's paths with the learned potential PET-MAD and D3(BJ), 2 runs (243 atoms): 8,041 to 20,387 s each on 16 vCPUs (AMD EPYC, Intel Xeon).", "search for the lowest product with the learned potential PET-MAD and D3(BJ) (243 atoms): 949 s on 16 vCPUs (AMD EPYC).", "r²SCAN+rVV10 relaxation of a molecule in our DFT code, with the learned potential PET-MAD choosing the steps (13 atoms): 23 s on 8 vCPUs (AMD EPYC).", "r²SCAN+rVV10 single point of a molecule in our DFT code, with a search for lower electronic states, 2 runs (13 atoms): 23 to 49 s each on 8 vCPUs (AMD EPYC).", "rev-vdW-DF2 single point of a molecule in our DFT code, with a search for lower electronic states (13 atoms): 14 s on 8 vCPUs (AMD EPYC).", "RPBE single point of a molecule in our DFT code, with a search for lower electronic states (13 atoms): 8 s on 8 vCPUs (AMD EPYC).", "HSE06-D3(BJ) single point of a molecule in our DFT code, with a search for lower electronic states (13 atoms): 18 s on 8 vCPUs (AMD EPYC).", "rev-vdW-DF2 single point in our DFT code, with a search for lower electronic states, 2 runs (230 to 243 atoms): 174 to 213 s each on 16 vCPUs (AMD EPYC).", "RPBE single point in our DFT code, with a search for lower electronic states, 2 runs (230 to 243 atoms): 117 to 167 s each on 16 vCPUs (AMD EPYC, Intel Xeon).", "HSE06-D3(BJ) single point in our DFT code, with a search for lower electronic states, 2 runs (230 to 243 atoms): 27 to 29 s each on one H200.", "r²SCAN+rVV10 single point in our DFT code, with a search for lower electronic states (230 atoms): 610 s on 60 vCPUs (Intel Xeon).", "r²SCAN+rVV10 single point in our DFT code, with a search for lower electronic states (243 atoms): 463 s on 32 vCPUs (AMD EPYC).", "r²SCAN+rVV10 force constants by finite differences in our DFT code, 2 runs (230 to 243 atoms): 1,740 to 2,796 s each on 16 vCPUs (AMD EPYC).", "r²SCAN+rVV10 force constants by finite differences in our DFT code (13 atoms): 209 s on 8 vCPUs (AMD EPYC)."]}